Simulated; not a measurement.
{"formula": "GdPSe2S2", "space_group": "P-1", "property": "effective masses", "method": {"name": "r²SCAN+rVV10 without spin–orbit coupling or phonons, as the bare bands' conductivity masses, averaged over each edge's carriers at 300 K", "program": "The DFT code and BoltzTraP2 26.3.1", "known_error": "We have no test on magnets, whose masses depend strongly on the functional."}, "notes": ["The layers lie in the ab plane.", "A carrier's mass is the harmonic mean over directions.", "The distance to the next band is the least at one k-point, among the states within 0.1 eV of the edge.", "Spin–orbit coupling on its heavy atoms can change the masses markedly.", "The moments are held in their order, which a real crystal may have lost at 300 K. Another order, even of nearly the same energy, can halve or double a heavy mass.", "Coordinates of k are in the reciprocal axes of the conventional cell.", "The remaining notes are on the crystal's structure and ground state.", "The gap in r²SCAN+rVV10 is typically 20 to 30% too narrow, by our tests.", "r²SCAN+rVV10 can choose the wrong magnetic order, or give one to a crystal that really has none."], "caution": "The crystal's structure or ground state is in some doubt; see the notes after the results.", "values": {"electron_mass_mₑ": 1.1, "electron_masses_by_direction_mₑ": {"at 15° from the normal to the ac plane": 0.62, "at 5° from a": 1.3, "at 15° from c": 2.1}, "electron_mass_within_layers_mₑ": 0.88, "electron_density_of_states_mass_mₑ": 1.8, "effective_density_of_conduction_states_at_300_K_per_cm3": 6e+19, "conduction_bottom_at": "near k = (0.01, 0.08, 0.31)", "distance_to_the_next_conduction_band_of_its_spin_eV": 0.28, "hole_mass_mₑ": 1.5, "hole_masses_by_direction_mₑ": {"along a": 0.67, "at 12° from [011]": 2.4, "at 17° from [01−1]": 7.5}, "hole_mass_within_layers_mₑ": 1.2, "hole_density_of_states_mass_mₑ": 3.2, "effective_density_of_valence_states_at_300_K_per_cm3": 1.4e+20, "valence_top_at": "near k = (0, 0.23, 0.34)", "distance_to_the_next_valence_band_of_its_spin_eV": 0.48}, "structure": {"cell": {"a": 6.501, "b": 6.52, "c": 7.09, "alpha": 86.7, "beta": 89.6, "gamma": 89.03}, "sites": [["Gd", "2i", 0.2427, 0.2049, 0.0618], ["P", "2i", 0.2496, 0.7056, 0.2094], ["Se", "2i", 0.2462, 0.6353, 0.9048], ["Se", "2i", 0.2524, 0.4323, 0.395], ["S", "2i", -0.001, 0.1014, 0.7488], ["S", "2i", 0.4946, 0.8955, 0.2467]], "relaxed_in": "r²SCAN+rVV10", "starting_structure": "a calculated one from the Open Quantum Materials Database"}, "ground_state": {"method": "r²SCAN+rVV10", "program": "dft", "energy_above_hull_meV_per_atom": 9, "magnetic_order": "antiferromagnetic", "kind_of_order_is_decided_in_this_method": false}, "notes_on_the_results": {"notes": ["The remaining notes are on the crystal's structure and ground state.", "The magnetic order is undecided, since the lowest states are too close to rank with confidence.", "The gap depends on the order: in r²SCAN+rVV10 and on the same k-points, another state, with a net moment of 7.0 μB per formula unit, has a gap that is 0.12 eV narrower."]}, "run_times": {"this_property": ["r²SCAN+rVV10 single point with band energies, 6 runs (12 atoms, 128 k-points, spin-polarised): from 35 s (bands at 1 k-point) to 2.2 min (bands at 267 k-points) on 16 vCPUs (Intel Xeon), summing to 8.7 min.", "BoltzTraP2, band interpolation and Boltzmann transport (12 atoms, 10 bands, 610 irreducible k-points): 11 s on 4 vCPUs (AMD EPYC).", "Together these used 2.3 vCPU-hours."]}}